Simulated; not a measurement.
{"formula": "Mg4CdS5", "space_group": "I-4m2", "property": "point defect", "of": {"defect": "Cd vacancy"}, "method": {"name": "HSE06 supercell at one k-point, with the atoms held where r²SCAN left them after a search in PBEsol, and corrected for its size", "program": "VASP 6.6.1, with our DFT code for the band gap and the permittivities, and pydefect 0.10.1 for the correction", "known_error": "This sort of defect wasn't checked systematically, but donors' levels deeper than 0.1 eV were 0.3 eV from measured ones on average, and anion vacancies' 0.5 eV; it binds localised holes less deeply than our study in r²SCAN, by up to 2 eV in the widest gaps."}, "notes": ["Charges from +4 to −2 were calculated, in a supercell of 90 atoms whose images lie 12.1 Å apart. There, at one mean-value k-point, away from Γ, VASP relaxed 45 defect structures with PBEsol, and then, with r²SCAN, the best at each charge that the defect held. A relaxation stops, often at its first step in the second functional, once it is predicted to gain under 4 meV more in the first or 8 meV in the second, and that gain is counted. One that runs out of steps may have up to 50 meV left. The size correction (after Kumagai and Oba) uses a static permittivity of 6.7 to 6.8 by axis.", "The remaining notes are on the crystal's structure and ground state.", "The gap in r²SCAN is typically 20 to 30% too narrow, by our tests."], "caution": "Some of these results are doubtful; see the notes after them.", "values": {"stable_charges": null, "transition_levels": null}, "structure": {"cell": {"a": 4.037, "c": 28.479}, "sites": [["Mg", "4e", 0, 0, 0.2009], ["Mg", "4e", 0, 0, 0.3974], ["Cd", "2a", 0, 0, 0], ["S", "2c", 0, 0.5, 0.25], ["S", "4f", 0, 0.5, 0.054], ["S", "4f", 0, 0.5, 0.6518]], "relaxed_in": "r²SCAN", "starting_structure": "a calculated one, made by putting other elements into a structure from the Materials Project or the Crystallography Open Database and relaxing it with the learned potential PET-OMat"}, "ground_state": {"method": "r²SCAN", "program": "our DFT code", "energy_above_hull_meV_per_atom": 27, "magnetic_order": "none"}, "notes_on_the_results": {"notes": ["VASP then ran HSE06 on eight of the defect's structures and on the perfect cell, with the atoms held. Those are the states that were stable in r²SCAN or might become so, and the hybrid hasn't tested any other charge. The valence-band top is the perfect cell's highest level, moved by r²SCAN's step from its k-point to the true top, and the gap of 3.7 eV is HSE06's by our DFT code.", "Its levels in HSE06 aren't settled, since not every run finished soundly.", "Counting from the valence-band top, the study from r²SCAN's energies, in the same gap, has (+4/+3) at 0.01 eV; (+3/+2) at 0.06 eV; (+2/−1) unsettled at 0.94 eV; (−1/−2) at 2.10 eV. That study's energy at a charge of −1 isn't plain r²SCAN's, whose self-interaction tends to spread a carrier. The trapped hole's energy is taken from its orbital, as calculated in the same structure without that carrier.", "These further numbers aren't settled. By HSE06's own states, at +4, +3, +2, +1, 0, −1 and −2, (+4/+2) lies 0.23 eV above the valence-band top, (+2/0) lies 1.02 eV above the valence-band top, the metastable (−1/−2) lies 1.57 eV above the valence-band top and (0/−2) lies 1.58 eV above the valence-band top.", "The remaining notes are on the crystal's structure and ground state.", "Another structure of this formula, one from Alexandria in space group P3m1, lies 6 meV per atom below the crystal."]}, "run_times": {"this_property": ["Our DFT code, r²SCAN single point (10 atoms, 49 k-points): 7 s on 4 vCPUs (AMD EPYC).", "Our DFT code, HSE06 single point (10 atoms, 25 k-points): 17 s on 16 vCPUs (AMD EPYC).", "Our DFT code, r²SCAN single point with band energies (10 atoms, 81 k-points, bands at 4 k-points): 8 s on 4 vCPUs (AMD EPYC).", "Our DFT code, r²SCAN DFPT Γ-point phonons, permittivity and Born charges with their ground state (10 atoms, 49 k-points, further k-points of its own for the field's response): 24 s on 16 vCPUs (AMD EPYC).", "pydefect, finite-size charge corrections, 55 runs: 2 to 7 s each on 4 vCPUs (AMD EPYC), summing to 2.5 min.", "Its runs, timed or not, include those on the perfect crystal, and the semilocal search for the defect's structures."]}}